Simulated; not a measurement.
{"formula": "K8OI3Br3", "space_group": "R-3m", "property": "spin–orbit splittings at the band edges", "method": {"name": "r²SCAN with spin–orbit coupling", "program": "dft", "known_error": "In our tests on 11 semiconductors with no atom heavier than tellurium, r²SCAN's split-off energies were typically 5% under the measured ones (in Carrier and Wei, arXiv:cond-mat/0403409), while its gaps are usually too narrow, and its spin splittings have had only one test against measurement (Sakano et al., arXiv:1205.3005)."}, "notes": ["The bands, and so the gap, were made self-consistent with spin–orbit coupling, with no atom moved.", "The crystal has an inversion, which with time reversal keeps every level twofold, so no band's spins are split.", "The remaining notes are on the crystal's structure and ground state.", "The gap in r²SCAN+rVV10 is typically 20 to 30% too narrow, by our tests."], "structure": {"cell": {"a": 9.306, "c": 23.74}, "sites": [["K", "6c", 0, 0, 0.2566], ["K", "18h", 0.1353, 0.8647, 0.0628], ["O", "3a", 0, 0, 0], ["I", "9d", 0.5, 0, 0.5], ["Br", "9e", 0.5, 0, 0]], "relaxed_in": "r²SCAN+rVV10", "starting_structure": "a calculated one from the Alexandria database"}, "values": {"r²SCAN_gap_without_the_coupling_eV": 2.52, "r²SCAN_gap_with_the_coupling_eV": 2.52, "valence_top_at": "Γ", "conduction_bottom_at": "Γ", "valence_spin_splitting_meV": 0, "valence_spin_splitting_coefficient_α_eV_Å": 0, "conduction_spin_splitting_meV": 0, "conduction_spin_splitting_coefficient_α_eV_Å": 0}, "ground_state": {"method": "r²SCAN+rVV10", "program": "dft", "energy_above_hull_meV_per_atom": 40, "magnetic_order": "none"}, "notes_on_the_results": {"notes": ["Without the coupling, the valence edge at Γ has three levels within 26 meV. With it, the second pair of levels there lies 22 meV lower than the first, and the third 37 meV lower. The closest fit to one threefold level has a split-off energy of 19 meV. That doesn't count as a value, since unrelated levels can fit so small an energy by chance.", "Without the coupling, the conduction edge isn't a threefold level that lies clear of the other bands, so it gets no split-off energy."]}, "run_times": {"this_property": ["r²SCAN single point, 2 runs (15 atoms): 13 s (16 k-points) and 25 s (4×4×4 k-mesh) on 4 vCPUs (Intel Xeon).", "r²SCAN single point with band energies (15 atoms, 16 k-points, bands at 26 k-points): 11 s on 16 vCPUs (Intel Xeon).", "r²SCAN single point with band energies (15 atoms, 16 k-points, bands at 3 k-points): 9 s on 4 vCPUs (Intel Xeon).", "r²SCAN+SOC single point with band energies (15 atoms, 16 k-points, with a search for the band edges over many further k-points): 14 s on 16 vCPUs (Intel Xeon).", "Together these used 9.8 vCPU-minutes."]}}